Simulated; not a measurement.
{"formula": "AgCoSe2", "space_group": "R3m", "property": "relaxed structure and formation energy", "method": {"name": "r²SCAN", "program": "dft", "known_error": "On compounds other than oxides and halides in our tests, it missed measured formation enthalpies by 0.06 eV per atom and volumes by 1.6% on average. Its competing phases and elements may have used any of our builds. Put on one zero, their energies agreed within 0.13 meV per atom in nine of ten, but about one magnetic run in fifty ended in another state."}, "notes": ["A learned potential took the relaxation's first steps, and DFT finished it. No distortion of lower symmetry was looked for, except any that an order of spins or orbitals brings, so the crystal may be unstable against one.", "The hull is built from a list of measured and predicted phases of these elements, in the same method. Most of those were relaxed by a learned potential and then loosely by DFT, which in a few left the potential's cell as it was.", "In our tests the cohesive energies of 22 transition metals missed by 0.4 eV per atom on average, and a compound carries its elements' errors in proportion.", "A label such as Se1 counts that element's sites, in the structure's order.", "The formation energy is relative to fcc Ag, ferromagnetic fcc Co (lower in r²SCAN than its usual form) and trigonal Se.", "Our list of phases has no other structure of this formula, so none was compared.", "r²SCAN puts Cu's and Ag's filled d levels too high, so such a compound's gap is typically 0.6 to 1.1 eV too narrow, and can close."], "caution": "Some of these results are doubtful; see the notes after them.", "values": {"formation_energy_eV_per_atom": -0.225, "energy_above_hull_meV_per_atom": 36, "cohesive_energy_eV_per_atom": 3.39, "band_gap_eV": 0.24, "gap_is_direct": false, "least_direct_gap_eV": 0.78, "density_g_per_cm3": 7.1, "volume_Å3_per_atom": 18.98, "magnetic_order": "none", "dimensions_of_bonding": 3, "is_polar": true, "nearest_neighbours_Å": {"Co–Se": 2.38, "Ag–Se": 2.54}, "neighbours": {"Ag": "4 Se (1 at 2.54 and 3 at 2.81 Å) [AgSe₄, with angles of 78 and 133°]", "Co": "6 Se (3 at 2.38 and 3 at 2.41 Å) [CoSe₆ octahedron, angles 84 to 97°]", "Se1": "3 Co at 2.41 Å and 3 Ag at 2.81 Å", "Se2": "3 Co at 2.38 Å and 1 Ag at 2.54 Å"}, "shortest_distances_of_other_pairs_Å": {"Ag–Co": 3.18, "Ag–Ag": 3.56, "Co–Co": 3.56}, "lowest_mixture_of_other_formulas": [{"formula": "Co3Se4", "space_group": "Fd-3m", "share_of_atoms": 0.438, "formation_energy_eV_per_atom": -0.339, "structure_is_from": "the Materials Project"}, {"formula": "Ag2Se", "space_group": "P2_12_12_1", "share_of_atoms": 0.375, "formation_energy_eV_per_atom": -0.132, "structure_is_from": "the Materials Project"}, {"formula": "CoSe2", "space_group": "Pnnm", "share_of_atoms": 0.188, "formation_energy_eV_per_atom": -0.335, "structure_is_from": "the Materials Project"}], "energy_above_that_mixture_meV_per_atom": 36}, "structure": {"cell": {"a": 3.56, "c": 20.753}, "sites": [["Ag", "3a", 0, 0, 0], ["Co", "3a", 0, 0, 0.1534], ["Se", "3a", 0, 0, 0.426], ["Se", "3a", 0, 0, 0.8777]], "relaxed_in": "r²SCAN", "before_relaxation": {"source": "a calculated one from the Alexandria database", "space_group": "R3m", "cell": {"a": 3.599, "c": 20.705}, "sites": [["Ag", "3a", 0, 0, 0], ["Co", "3a", 0, 0, 0.1524], ["Se", "3a", 0, 0, 0.4263], ["Se", "3a", 0, 0, 0.8759]]}}, "notes_on_the_results": {"notes": ["With a gap as narrow as this crystal's, r²SCAN can put the wrong valley lowest, as it does in Ge.", "Through its 4 Se, Ag shares a face with 1 Co, and corners with 6 Ag (Ag–Se–Ag 78°) and 9 Co. Through its 6 Se, Co shares a face with 1 Ag, edges with 6 Co, and corners with 9 Ag.", "No lower state came from starting with parallel or opposed spins.", "The band gap is indirect, from Γ to a point near k = (0.3, 0, 0.85). The least direct gap lies at a point near k = (0.27, 0, 0.7). Here k is in the reciprocal axes of the conventional cell."]}, "run_times": {"relaxation_and_ground_state": ["The learned potential PET-OMat, first guess at the structure, which DFT may not use (4 atoms): 15 s on 4 vCPUs (AMD EPYC).", "r²SCAN single point, 10 runs: from 9 s (4 atoms, 196 k-points, spin-polarised, light settings) to 85 s (8 atoms, 200 k-points, spin-polarised, light settings) on 4 vCPUs (Intel Xeon), summing to 4.8 min.", "r²SCAN relaxation (4 atoms, 256 k-points, 6 steps): 15 s on 4 vCPUs (Intel Xeon).", "r²SCAN single point with band energies, 4 runs (4 atoms, 338 k-points): from 10 s (bands at 19 k-points) to 30 s (bands at 181 k-points) on 4 vCPUs (Intel Xeon), summing to 70 s.", "Together these used 26 vCPU-minutes."]}}